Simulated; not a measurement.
{"formula": "La3SbN", "space_group": "P4/mbm", "property": "plasma frequency and Fermi velocity", "method": {"name": "r²SCAN+rVV10", "program": "The DFT code and BoltzTraP2 26.3.1", "known_error": "In our tests on 28 metals, its plasma frequencies missed the measured ones by 13% in the median and were mostly too high, most of all in the magnets Fe and FeSn, at 1.7 and 2.6 times the measured."}, "notes": ["BoltzTraP2 interpolated the bands from 1300 irreducible k-points. The sums over the Fermi surface are at 300 K, without spin–orbit coupling. The plasma frequency is Drude's, unscreened. All electrons are taken to have one mean free path λ, which isn't calculated. Correlations that make electrons heavier are left out."], "structure": {"cell": {"a": 7.138, "c": 5.081}, "sites": [["La", "2a", 0, 0, 0], ["La", "4h", 0.2316, 0.7316, 0.5], ["Sb", "2d", 0, 0.5, 0], ["N", "2b", 0, 0, 0.5]], "relaxed_in": "r²SCAN+rVV10", "starting_structure": "a calculated one from the Alexandria database"}, "values": {"plasma_frequency_eV": 3.99, "rms_fermi_velocity_1e5_m_per_s": 4.83, "resistivity_times_mean_free_path_1e-16_ohm_m2": 15.7, "lowest_plasma_frequency_eV": 3.6, "highest_plasma_frequency_eV": 4.68, "resistivity_times_mean_free_path_along_best_axis_1e-16_ohm_m2": 11.6, "resistivity_times_mean_free_path_along_worst_axis_1e-16_ohm_m2": 19.1}, "ground_state": {"method": "r²SCAN+rVV10", "program": "dft", "energy_above_hull_meV_per_atom": 32, "magnetic_order": "none"}, "notes_on_the_results": {"notes": ["The plasma frequency is 3.60 eV in the ab plane and 4.68 along c, with a root mean square of 3.99. On their own k-mesh, these sums have 0.68 states per eV and atom at the Fermi level.", "The resistivity times λ is 19.1 × 10⁻¹⁶ Ω m² in the ab plane and 11.6 along c, with a harmonic mean of 15.7.", "The remaining notes are on the crystal's structure and ground state.", "Another structure of this formula, one from OQMD in space group P6_3/mmc, lies 12 meV per atom below the crystal."]}, "run_times": {"this_property": ["r²SCAN+rVV10 single point with band energies, 9 runs (10 atoms, 160 k-points): from 9 s (bands at 42 k-points) to 51 s (bands at 1,300 k-points) on 16 vCPUs (AMD EPYC), summing to 3.2 min.", "BoltzTraP2, band interpolation and Boltzmann transport, 5 runs (10 atoms, 8 bands): from 3 s (42 irreducible k-points) to 12 s (1,300 irreducible k-points) on 4 vCPUs (AMD EPYC), summing to 28 s.", "Together these used 54 vCPU-minutes."]}}